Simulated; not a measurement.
{"formula": "Cs2ThMo3O12", "space_group": "Pnnm", "property": "refractive index and optical absorption", "method": {"name": "r²SCAN by independent particles, moved to HSE06's gap, without excitons, local fields, phonons or spin–orbit coupling", "program": "dft", "known_error": "In our tests on 54 crystals with direct gaps over 1.2 eV, it missed the refractive index measured below the gap by 3% on average, while Abbe numbers were about a quarter too high, and absorption near the edge was often only half the measured."}, "notes": ["The onsets share the error of HSE06's gap. In our tests on 35 oxides of early transition metals to which it gave over 4 eV, HSE06's gap was always wider than the measured one, mostly an edge of absorption, by 1.0 eV on average.", "Coordinates of k are in the reciprocal axes of the conventional cell.", "The remaining notes are on the crystal's structure and ground state.", "In a wide-gap oxide of Ti, V, Nb, Ta, Mo or W, the gap in r²SCAN is typically 0 to 15% below the measured edge of absorption, by our tests."], "structure": {"cell": {"a": 5.259, "b": 9.823, "c": 27.043}, "sites": [["Cs", "4e", 0, 0, 0.2462], ["Cs", "4f", 0, 0.5, 0.4219], ["Th", "4e", 0, 0, 0.42], ["Mo", "4g", 0.0062, 0.3027, 0], ["Mo", "8h", 0.0051, 0.7006, 0.1479], ["O", "4g", 0.1191, 0.8583, 0], ["O", "4g", 0.254, 0.5724, 0], ["O", "8h", 0.1347, 0.1412, 0.1435], ["O", "8h", 0.1366, 0.6981, 0.2062], ["O", "8h", 0.2134, 0.3185, 0.0517], ["O", "8h", 0.2411, 0.4304, 0.145], ["O", "8h", 0.2431, 0.1885, 0.399]], "relaxed_in": "r²SCAN", "starting_structure": "a measured one from the Crystallography Open Database"}, "values": {"refractive_index_at_long_wavelengths": 1.86, "electronic_permittivity": 3.48, "refractive_index_at_589_nm": 1.9, "refractive_index_at_589_nm_by_polarisation": {"along a": 1.9, "along b": 1.91, "along c": 1.91}, "birefringence_at_long_wavelengths": 0.016, "birefringence_at_589_nm": 0.017, "abbe_number": 31, "onset_of_direct_absorption_at_1_per_μm_eV": 5.1, "onset_above_band_gap_eV": 0.03, "onset_of_direct_absorption_at_10_per_μm_eV": 5.44, "direct_absorption_at_589_nm_per_μm": 0, "efficiency_of_an_ideal_solar_cell_0.5_μm_thick_by_direct_absorption_percent": 0.0}, "ground_state": {"method": "r²SCAN", "program": "dft", "energy_above_hull_meV_per_atom": 0, "magnetic_order": "none"}, "notes_on_the_results": {"notes": ["Every transition is moved up by 1.07 eV, which makes the least direct gap 5.08 eV, as in HSE06. That is also its band gap, to within 0.02 eV.", "The transition across r²SCAN's least direct gap, at a point near k = (0.32, 0.39, 0.33), is forbidden or nearly so: its Kane energy 2|p|²/m is under 0.01 eV. The first transition at that point whose mean Kane energy is 1 eV or more lies 0.67 eV higher.", "The polarisations' onsets lie close together: their spread, from where one reaches 1 per μm to where all do, is 0.01 eV.", "Up to 12 eV, the mean ε₂, smoothed by 0.1 eV, has peaks of 6.4 at 6.2 eV, 3.4 at 7.5 eV and 4.4 at 9.7 eV."]}, "run_times": {"this_property": ["HSE06 single point with band energies (72 atoms, 6 k-points, bands at 3 k-points): 90 s on 32 vCPUs (Intel Xeon).", "r²SCAN single point with independent-particle optics (72 atoms, 18 k-points, 665 bands, k·p interpolation between the k-points): 5.3 min on 16 vCPUs (Intel Xeon).", "r²SCAN single point with independent-particle optics (72 atoms, 18 k-points, 1 k-point for the optics, 250 empty bands): 1.8 min on 16 vCPUs (Intel Xeon).", "Together these used 2.7 vCPU-hours."]}}